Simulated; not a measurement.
{"formula": "Ca2RhSnGe", "space_group": "C2/m", "property": "Bader charges", "method": {"name": "r²SCAN, with Bader's analysis of the density", "program": "our DFT code", "known_error": "In our tests on over 100 crystals, our DFT code's and VASP's mean charges of an element differed by 0.01 e in the median, and by about 0.3 e at most, in perchlorates, where our DFT code's match a calculation with all the electrons."}, "notes": ["A Bader charge is not an oxidation state: in a salt it's usually smaller, and in an alloy it also counts how the atoms share the space.", "Our own script averages the atoms' charges, and gives any maximum of the density on a bond between two like atoms of a non-metal or metalloid to those atoms.", "Electrons between the atoms, as in an electride, count as an atom's unless the density has a maximum there.", "The values leave out spin–orbit coupling."], "structure": {"cell": {"a": 10.8, "b": 4.488, "c": 10.754, "beta": 116.06}, "sites": [["Ca", "4i", 0.009, 0, 0.1843], ["Ca", "4i", 0.1832, 0, 0.6024], ["Rh", "4i", 0.2909, 0, 0.1724], ["Sn", "4i", 0.3349, 0, 0.9419], ["Ge", "4i", 0.4865, 0, 0.6141]], "relaxed_in": "r²SCAN", "starting_structure": "a calculated one from the Open Quantum Materials Database"}, "values": {"mean_charges_e": {"Ca": 1.37, "Rh": -1.26, "Sn": -0.2, "Ge": -1.28}, "mean_basin_volumes_Å3": {"Ca": 14.8, "Rh": 26.7, "Sn": 27.2, "Ge": 33.6}}, "ground_state": {"method": "r²SCAN", "program": "our DFT code", "energy_above_hull_meV_per_atom": 59, "magnetic_order": "none"}, "run_times": {"this_property": ["Our DFT code, r²SCAN single point with Bader charges (10 atoms, 450 k-points): 29 s on 16 vCPUs (Intel Xeon)."]}}